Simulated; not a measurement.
{"formula": "SrMg2Au2Ga2", "space_group": "R-3m", "property": "orbital make-up of the electronic states", "method": {"name": "r²SCAN, with Löwdin's projections of the states", "program": "our DFT code", "known_error": "In our tests on 61 crystals, our DFT code and VASP agreed within 0.05 eV on a centre and 1 point on a share nine times in ten, but another choice of orbitals often changes a share by 10 to 60% of itself, and typically moves a centre by 0.1 eV, or by 0.3 for an early metal's d and 0.7 for a metal's p."}, "notes": ["Our DFT code projects the states on free atoms' orbitals, made orthogonal by Löwdin's method, and our own script averages over energy, so counts and shares are approximate.", "A shell's centre is the mean energy of the middle 80% of its filled states, over all its element's atoms, and its marks are the means around their 10% and 90% points. Its count includes its share of the bonds, so a formally empty shell has one too.", "Energies are from the Fermi level, and states are counted down to −12 eV, or −17 for Ga 4s and Ga 4p. A shell may have gaps between its marks, so its centre is a mean and needn't be a level. Weight in a distant band can pull a mark far out, and the centre too.", "Densities of states are of both spins, and are converged to about 5%, except beside narrow peaks and in dips. Those at the Fermi level are averaged over about 0.1 eV, so beside a steep edge they take in its tail.", "The rest of the states lies in shells that aren't named, such as most elements' outer s, or in no orbital, as between the atoms. Most metals' empty p shells aren't projected on, so their neighbours' counts and shares take in part of that weight.", "The empty d shell of Sr is projected on for the shares, and not for the counts.", "The d shell of Sr is wide enough to take in part of the neighbours' states, so its weight at the Fermi level can be too high.", "These states are calculated without spin–orbit coupling, which would split Au 5d."], "values": {"filled_shells": {"Au 5d": {"electrons_per_atom": 9.7, "centre_eV": -5.25, "lower_mark_eV": -6.0, "upper_mark_eV": -4.4}, "Ga 4s": {"electrons_per_atom": 1.6, "centre_eV": -6.35, "lower_mark_eV": -8.6, "upper_mark_eV": -2.0}, "Ga 4p": {"electrons_per_atom": 3.0, "centre_eV": -2.44, "lower_mark_eV": -5.9, "upper_mark_eV": -0.3}}, "states_at_the_fermi_level_per_eV_per_atom": 0.41, "mean_states_per_eV_per_atom_in_ranges_from_the_fermi_level": {"−1.5 to 0 eV": 0.41, "−0.3 to 0 eV": 0.43, "0 to 0.3 eV": 0.39, "0 to 1.5 eV": 0.32}, "shares_at_the_fermi_level_percent": {"Ga 4p": 48, "Sr 4d": 18, "Au 5d": 5, "Ga 4s": 2, "the rest": 27}, "states_at_the_fermi_level_per_eV_per_atom_of_its_element": {"Sr 4d": 0.5, "Au 5d": 0.07, "Ga 4s": 0.032, "Ga 4p": 0.68}}, "structure": {"cell": {"a": 4.472, "c": 26.529}, "sites": [["Sr", "3a", 0, 0, 0], ["Mg", "6c", 0, 0, 0.1348], ["Au", "6c", 0, 0, 0.241], ["Ga", "6c", 0, 0, 0.4166]], "relaxed_in": "r²SCAN", "starting_structure": "a calculated one from the Alexandria database"}, "ground_state": {"method": "r²SCAN", "program": "our DFT code", "energy_above_hull_meV_per_atom": 29, "magnetic_order": "none"}, "notes_on_the_results": {"notes": ["Within 1.5 eV of the Fermi level the density of states, per eV and atom and averaged over about 0.1 eV, is highest (0.49) at −0.40 eV. It stays above half of that from −2.23 to +0.97 eV, which reaches beyond those 1.5 eV. Within 1.5 eV of the Fermi level it is lowest (0.19) at the upper end of that range."]}, "run_times": {"this_property": ["Our DFT code, r²SCAN single point with density of states, 2 runs (7 atoms, 9×9×9 k-mesh, 17×17×17 k-mesh for the density of states): 25 to 27 s each on 16 vCPUs (AMD EPYC).", "Of these, the runs added for the analysis of the shells (methods run: r²SCAN) used 6.7 vCPU-minutes.", "Of these, the runs added for the analysis of the Fermi level (methods run: r²SCAN) used 7.2 vCPU-minutes.", "A calculation may also rest on runs that weren't added for it."]}}